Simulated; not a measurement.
{"formula": "Y3ScSn2", "space_group": "Ibam", "property": "orbital make-up of the electronic states", "method": {"name": "r²SCAN, with Löwdin's projections of the states", "program": "our DFT code", "known_error": "In our tests on 61 crystals, our DFT code and VASP agreed within 0.05 eV on a centre and 1 point on a share nine times in ten, but another choice of orbitals often changes a share by 10 to 60% of itself, and typically moves a centre by 0.1 eV, or by 0.3 for an early metal's d and 0.7 for a metal's p."}, "notes": ["Our DFT code projects the states on free atoms' orbitals, made orthogonal by Löwdin's method, and our own script averages over energy, so counts and shares are approximate.", "A shell's centre is the mean energy of the middle 80% of its filled states, over all its element's atoms, and its marks are the means around their 10% and 90% points. Its count includes its share of the bonds, so a formally empty shell has one too.", "Energies are from the Fermi level, and states are counted down to −17 eV. A shell may have gaps between its marks, so its centre is a mean and needn't be a level. Weight in a distant band can pull a mark far out, and the centre too.", "Densities of states are of both spins, and are converged to about 5%, except beside narrow peaks and in dips. Those at the Fermi level are averaged over about 0.1 eV, so beside a steep edge they take in its tail.", "The rest of the states lies in shells that aren't named, such as most elements' outer s, or in no orbital, as between the atoms. Most metals' empty p shells aren't projected on, so their neighbours' counts and shares take in part of that weight.", "The d shells of Y and Sc are wide enough to take in part of the neighbours' states, so their weight in the filled states and at the Fermi level can be too high.", "These states are calculated without spin–orbit coupling, which would split Sn 5p."], "caution": "The crystal's structure or ground state is in some doubt; see the notes after the results.", "values": {"filled_shells": {"Y 4d": {"electrons_per_atom": 2.0, "centre_eV": -1.5, "lower_mark_eV": -5.1, "upper_mark_eV": -0.3}, "Sc 3d": {"electrons_per_atom": 1.8, "centre_eV": -1.07, "lower_mark_eV": -3.5, "upper_mark_eV": -0.3}, "Sn 5s": {"electrons_per_atom": 1.4, "centre_eV": -7.43, "lower_mark_eV": -8.0, "upper_mark_eV": -6.1}, "Sn 5p": {"electrons_per_atom": 3.3, "centre_eV": -2.05, "lower_mark_eV": -3.4, "upper_mark_eV": -0.9}}, "states_at_the_fermi_level_per_eV_per_atom": 0.62, "mean_states_per_eV_per_atom_in_ranges_from_the_fermi_level": {"−1.5 to 0 eV": 0.76, "−0.3 to 0 eV": 0.62, "0 to 0.3 eV": 0.75, "0 to 1.5 eV": 0.85}, "shares_at_the_fermi_level_percent": {"Y 4d": 62, "Sc 3d": 19, "Sn 5p": 12, "the rest": 7}, "states_at_the_fermi_level_per_eV_per_atom_of_its_element": {"Y 4d": 0.78, "Sc 3d": 0.7, "Sn 5s": 0.006, "Sn 5p": 0.22}}, "structure": {"cell": {"a": 6.351, "b": 16.607, "c": 6.336}, "sites": [["Y", "4a", 0, 0, 0.25], ["Y", "8j", 0.2508, 0.1734, 0], ["Sc", "4b", 0.5, 0, 0.25], ["Sn", "8j", 0.243, 0.3648, 0]], "relaxed_in": "r²SCAN", "starting_structure": "a calculated one from the Alexandria database"}, "ground_state": {"method": "r²SCAN", "program": "our DFT code", "energy_above_hull_meV_per_atom": 47, "magnetic_order": "ferromagnetic", "kind_of_order_is_decided_in_this_method": false}, "notes_on_the_results": {"notes": ["Within 1.5 eV of the Fermi level the density of states, per eV and atom and averaged over about 0.1 eV, is highest (1.59) at −0.45 eV. It stays above half of that from −0.62 to −0.28 eV. Within 1.5 eV of the Fermi level it is lowest (0.24) at −0.80 eV.", "The remaining notes are on the crystal's structure and ground state.", "The magnetic order is undecided, since the lowest states are too close to rank with confidence. DFT often gives a metal weak moments that the real one lacks, so this one's may not be real."]}, "run_times": {"this_property": ["Our DFT code, r²SCAN single point with density of states (12 atoms, 6×6×6 k-mesh, 11×11×11 k-mesh for the density of states, spin-polarised): 95 s on 16 vCPUs (AMD EPYC)."]}}